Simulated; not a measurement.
{"formula": "CsNpF5", "space_group": "C2/c", "property": "band gap", "method": {"name": "HSE06, without phonons or spin–orbit coupling", "program": "dft", "known_error": "We have no test on such magnets, and in our tests on four magnetic dioxides of actinides HSE06 missed the measured gap by 0.3 eV on average."}, "notes": ["Spin–orbit coupling, which is left out, splits a partly filled f shell, and may change this gap markedly.", "Coordinates of k are in the reciprocal axes of the conventional cell.", "The remaining notes are on the crystal's structure and ground state.", "A partly filled 5f shell has several states in r²SCAN, and a calculation can end in one that is up to 0.1 eV per atom above the lowest, with another gap and another ranking of the magnetic orders.", "The ground state's moments on neptunium are the spins alone, without the orbital moments that spin–orbit coupling brings. The real moments on neptunium, and their order, may be quite different, or they may vanish.", "r²SCAN puts the filled 5f levels of neptunium too high and the empty ones too low, so the real gap may be much wider than r²SCAN's, as it was by 1.5 to 2 eV in our tests of three dioxides.", "r²SCAN can choose the wrong magnetic order, or give one to a crystal that really has none."], "caution": "The crystal's structure or ground state is in some doubt; see the notes after the results.", "values": {"band_gap_eV": 4.11, "gap_type": "direct", "valence_top_at": "Γ", "conduction_bottom_at": "Γ", "least_direct_gap_eV": 4.11, "band_gap_with_spin_orbit_eV": null}, "structure": {"cell": {"a": 11.011, "b": 8.293, "c": 9.119, "beta": 113.41}, "sites": [["Cs", "4e", 0, 0.4898, 0.25], ["Np", "4a", 0, 0, 0], ["F", "4e", 0, 0.0154, 0.25], ["F", "8f", 0.0033, 0.2582, 0.9919], ["F", "8f", 0.2088, 0.0048, 0.6008]], "relaxed_in": "r²SCAN", "starting_structure": "a calculated one from the Alexandria database"}, "ground_state": {"method": "r²SCAN", "program": "dft", "energy_above_hull_meV_per_atom": 66, "band_gap_eV": 1.94, "band_gap_with_spin_orbit_eV": 1.88, "magnetic_order": "antiferromagnetic"}, "notes_on_the_results": {"notes": ["The conduction bands are as low at the zone-boundary point k = (1, 0, 0), to within 0.01 eV.", "HSE06 with spin–orbit coupling isn't set up here for magnets. The change that the coupling makes in r²SCAN would leave a gap of 4.05 eV, but what it does to this partly filled shell there needn't hold in HSE06.", "The remaining notes are on the crystal's structure and ground state.", "The crystal lies 66 meV per atom above another structure of this formula, one built by analogy with a form of CsThF₅, in space group C2/c too but with its atoms arranged differently."]}, "run_times": {"this_property": ["HSE06 single point with band energies, 2 runs (14 atoms, 18 k-points, spin-polarised): 4.6 min (bands at 6 k-points) and 16 min (bands at 4 k-points) on 16 vCPUs (Intel Xeon).", "PBEsol+U single point, 2 runs (14 atoms, 9 k-points, spin-polarised): 11 to 13 s each on 4 vCPUs (Intel Xeon).", "PBEsol+U single point (14 atoms, 9 k-points, spin-polarised): 40 s on 16 vCPUs (Intel Xeon).", "PBEsol+U search for the lowest filling of the orbitals (14 atoms, 9 k-points, spin-polarised, light settings): 2.5 min on 4 vCPUs (Intel Xeon).", "Together these used 5.9 vCPU-hours."]}}